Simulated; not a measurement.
{"formula": "Hf2Ti2C3", "space_group": "C2/m", "property": "relaxed structure and formation energy", "method": {"name": "r²SCAN", "program": "dft", "known_error": "On alloys and other crystals with few anions or none in our tests, it missed measured formation enthalpies by 0.05 eV per atom and volumes by 1.5% on average. Its competing phases and elements may have used any of our builds. Put on one zero, their energies agreed within 0.13 meV per atom in nine of ten, but about one magnetic run in fifty ended in another state."}, "notes": ["A learned potential took the relaxation's first steps, and DFT finished it. No distortion of lower symmetry was looked for, except any that an order of spins or orbitals brings, so the crystal may be unstable against one.", "The values with spin–orbit coupling rest on a further run, with no atom moved. All the others leave it out.", "The hull is built from a list of measured and predicted phases of these elements, in the same method. Most of those were relaxed by a learned potential and then loosely by DFT, which in a few left the potential's cell as it was.", "In our tests the cohesive energies of 22 transition metals missed by 0.4 eV per atom on average, and a compound carries its elements' errors in proportion.", "The states at the Fermi level are averaged over about 0.1 eV.", "A label such as C1 counts that element's sites, in the structure's order.", "The formation energy is relative to hcp Hf, ω-Ti (lower in r²SCAN than its usual form) and graphite.", "Our list of phases has no other structure of this formula, so none was compared."], "values": {"formation_energy_eV_per_atom": -0.962, "energy_above_hull_meV_per_atom": 13, "cohesive_energy_eV_per_atom": 7.38, "band_gap_eV": 0.0, "states_at_fermi_level_per_eV_per_atom": 0.34, "unenhanced_sommerfeld_coefficient_mJ_per_K2_per_mol_of_atoms": 0.8, "density_g_per_cm3": 8.91, "volume_Å3_per_atom": 13.02, "magnetic_order": "none", "formation_energy_with_spin_orbit_eV_per_atom": -0.962, "band_gap_with_spin_orbit_eV": 0.0, "states_at_fermi_level_with_spin_orbit_per_eV_per_atom": 0.34, "dimensions_of_bonding": 3, "is_polar": false, "nearest_neighbours_Å": {"Ti–C": 2.12, "Hf–C": 2.26}, "neighbours": {"Hf": "5 C (1 at 2.26, 2 at 2.28 and 2 at 2.34 Å), 7 Ti (3 at 3.07, 2 at 3.21 and 2 at 3.27 Å) and 5 Hf (3 at 3.22 and 2 at 3.26 Å)", "Ti": "4 C (2 at 2.12, 1 at 2.13 and 1 at 2.16 Å), 4 Ti (2 at 2.95 and 2 at 3.22 Å) and 7 Hf (3 at 3.07, 2 at 3.21 and 2 at 3.27 Å)", "C1": "2 Ti at 2.16 Å and 4 Hf at 2.28 Å", "C2": "3 Ti (2 at 2.12 and 1 at 2.13 Å) and 3 Hf (1 at 2.26 and 2 at 2.34 Å)"}, "lowest_mixture_of_other_formulas": [{"formula": "Hf6C5", "space_group": "C2/m", "share_of_atoms": 0.524, "formation_energy_eV_per_atom": -1.04, "structure_is_from": "Alexandria"}, {"formula": "Ti3C2", "space_group": "Fddd", "share_of_atoms": 0.476, "formation_energy_eV_per_atom": -0.903, "structure_is_from": "Alexandria"}], "energy_above_that_mixture_meV_per_atom": 13}, "structure": {"cell": {"a": 10.714, "b": 3.222, "c": 5.432, "beta": 103.6}, "sites": [["Hf", "4i", 0.3805, 0, 0.1331], ["Ti", "4i", 0.1422, 0, 0.3557], ["C", "2a", 0, 0, 0], ["C", "4i", 0.2496, 0, 0.7401]], "relaxed_in": "r²SCAN", "before_relaxation": {"source": "a calculated one from the Alexandria database", "space_group": "C2/m", "cell": {"a": 10.732, "b": 3.232, "c": 5.447, "beta": 103.43}, "sites": [["Hf", "4i", 0.3801, 0, 0.132], ["Ti", "4i", 0.1419, 0, 0.356], ["C", "2a", 0, 0, 0], ["C", "4i", 0.2499, 0, 0.7403]]}}, "notes_on_the_results": {"notes": ["Through its 5 C, Hf shares edges with 5 Hf and 3 Ti, and corners with 2 Hf (Hf–C–Hf 180°) and 7 Ti. Through its 4 C, Ti shares edges with 3 Hf and 2 Ti, and corners with 7 Hf and 3 Ti (Ti–C–Ti 99 to 180°).", "The relaxed crystal is itself among the listed phases, one from Alexandria.", "No lower state came from starting with parallel or opposed spins."]}, "run_times": {"relaxation_and_ground_state": ["The learned potential PET-MAD, first guess at the structure, which DFT may not use (7 atoms): 11 s on 4 vCPUs (Intel Xeon).", "r²SCAN single point, 13 runs: from 8 s (7 atoms, 392 k-points, light settings) to 59 s (14 atoms, 196 k-points, spin-polarised, light settings) on 4 vCPUs (Intel Xeon), summing to 5.9 min.", "r²SCAN relaxation (7 atoms, 432 k-points, 6 steps): 17 s on 4 vCPUs (AMD EPYC 9R45).", "r²SCAN single point with band energies (7 atoms, 560 k-points, bands at 614 k-points): 21 s on 4 vCPUs (AMD EPYC 9R45).", "r²SCAN single point with density of states (7 atoms, 225 k-points, 1,800-point k-mesh for the density of states): 11 s on 4 vCPUs (AMD EPYC 9R45).", "r²SCAN+SOC single point with density of states (7 atoms, 225 k-points, 1,800-point k-mesh for the density of states): 78 s on 4 vCPUs (Intel Xeon 6975P-C).", "Together these used 33 vCPU-minutes."]}}